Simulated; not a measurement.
{"formula": "MgCdSi2As4", "space_group": "I-4", "property": "point defect", "of": {"defect": "Mg vacancy"}, "method": {"name": "DD-RSH-CAM supercell at one k-point, with the atoms held where r²SCAN left them after a search in PBEsol, and corrected for its size", "program": "VASP 6.6.1, with our DFT code for the band gap and the permittivities, and pydefect 0.10.1 for the correction"}, "notes": ["Charges from +2 to −2 were calculated, in a supercell of 48 atoms whose images lie 10.8 Å apart. There, at one mean-value k-point, away from Γ, VASP relaxed 20 defect structures with PBEsol, and then, with r²SCAN, the best at each charge that the defect held. A relaxation stops, often at its first step in the second functional, once it is predicted to gain under 4 meV more in the first or 8 meV in the second, and that gain is counted. One that runs out of steps may have up to 50 meV left. The size correction (after Kumagai and Oba) uses a static permittivity of 12.0 to 12.3 by axis.", "The remaining notes are on the crystal's structure and ground state.", "The gap in r²SCAN is typically 20 to 30% too narrow, by our tests."], "caution": "Some of these results are doubtful; see the notes after them.", "values": {"host_band_gap_eV": 1.94, "stable_charges": [0, -1, -2], "further_charges_may_be_stable": true, "transition_levels": [{"charges": "0/-1", "above_valence_band_eV": null, "below_conduction_band_eV": null}, {"charges": "-1/-2", "above_valence_band_eV": 0.7, "below_conduction_band_eV": 1.24}]}, "structure": {"cell": {"a": 5.913, "c": 10.823}, "sites": [["Mg", "2a", 0, 0, 0], ["Cd", "2c", 0, 0.5, 0.25], ["Si", "2b", 0, 0, 0.5], ["Si", "2d", 0, 0.5, 0.75], ["As", "8g", 0.2114, 0.2535, 0.6229]], "relaxed_in": "r²SCAN", "starting_structure": "a calculated one from the Open Quantum Materials Database"}, "ground_state": {"method": "r²SCAN", "program": "our DFT code", "energy_above_hull_meV_per_atom": 0, "magnetic_order": "none"}, "notes_on_the_results": {"notes": ["VASP then ran DD-RSH-CAM on six of the defect's structures and on the perfect cell, with the atoms held. Those are the states that were stable in r²SCAN or might become so, and the hybrid hasn't tested any other charge. The valence-band top is the perfect cell's highest level, moved by r²SCAN's step from its k-point to the true top, and the gap of 1.9 eV is DD-RSH-CAM's by our DFT code. DD-RSH-CAM's share of exact exchange falls from 100% at short range to 10% at long range, which is the inverse of the crystal's electronic permittivity, and is half way between at 0.4 Å.", "A carrier is widely spread in the hybrid. In so small a cell its exchange with itself and the size correction then make its level too deep, so that isn't settled. In our tests such acceptors came out 0.15 to 0.35 eV deeper than measured.", "A charge of +2 isn't counted, since its last carriers may belong to the host, and stay near the defect only in so small a cell. But it may be a real state of the defect.", "As the Fermi level rises through the gap, the defect's charge seems to go from +2 to 0, then −1, then −2. (+2/0) isn't settled, and came out 0.14 eV above the valence-band top and 1.80 eV below the conduction-band bottom. It takes more than one electron at once (negative U), and there the charge +1 lies 0.39 eV higher. (0/−1) isn't settled, and came out 0.19 eV above the valence-band top and 1.75 eV below the conduction-band bottom. (−1/−2) lies 0.70 eV above the valence-band top and 1.24 eV below the conduction-band bottom.", "Counting from the valence-band top, the study from r²SCAN's energies, in HSE06's gap of 1.9 eV, has (0/−1) not settled; (−1/−2) at 0.70 eV. That puts (−1/−2) 1.19 eV below HSE06's conduction-band bottom. That study's energy at a charge of −1 isn't plain r²SCAN's, whose self-interaction tends to spread a carrier. The trapped hole's energy is taken from its orbital, as calculated in the same structure without that carrier.", "At a charge of −2, its 4 nearest As (at first 2.61 Å away) move about 0.25 Å inwards. At a charge of −1, with one unpaired electron and 52% of the atoms' spin on one As, its 4 nearest As (at first 2.61 Å away) move by up to 0.3 Å inwards. At a charge of 0, its 4 nearest As (at first 2.61 Å away) move by up to 0.3 Å inwards. At a charge of +2, one As atom nearby moves 2.5 Å, into the empty site, and then has 3 As at 2.49 to 2.57 Å.", "At a charge of 0 a carrier has a wide orbital, which in so small a cell gains up to 0.18 eV too much by exchange with itself, so it may be bound that much less. With self-interaction taken out, the study in r²SCAN traps a hole 0.70 eV from the valence-band top, at a charge of −1. Methods can differ by half an eV or more on such a carrier, even on one structure.", "At a charge of 0 or above, the vacancy's holes can bond the anions around it in many ways. So further starting structures brought those anions together, or moved one towards the empty site. The most promising new structures, if any, were also relaxed in r²SCAN, and count where it finds them clearly lower. A still lower one isn't ruled out. That near the valence-band top, and at so high a charge, (+2/0) may not lie in the gap at all, given the error of the correction for the cell's size.", "At a charge of +2 it has in effect become As on Mg's site beside a vacancy of As. No barrier to that change was calculated, so a plain vacancy may persist, with other levels. Only the nearest neighbours are listed, so longer bonds may be left out.", "The study in r²SCAN has these doubts, which the hybrid hasn't tested. With the Fermi level at the valence-band top, Si on Mg's site and a distant vacancy of Si together cost 1.2 eV less, so there this vacancy may turn into such a pair."], "on_the_method": {"known_error": "This sort of defect wasn't checked systematically, but donors' levels deeper than 0.1 eV were 0.4 eV from measured ones on average, and anion vacancies' 0.2 eV."}}, "run_times": {"this_property": ["Our DFT code, r²SCAN DFPT permittivity and Born charges with their ground state (8 atoms, 75 k-points, 7×7×7 k-mesh for the density and further k-points of its own for the field's response): 52 s on 16 vCPUs (AMD EPYC).", "Our DFT code, RPA@r²SCAN dielectric matrix at one q-point with its ground state (8 atoms, 4 k-points, 789 empty bands, 150 eV screening cutoff): 9 s on 16 vCPUs (AMD EPYC).", "Our DFT code, DD-RSH-CAM single point (8 atoms, 4×4×4 k-mesh): 43 s on 16 vCPUs (AMD EPYC).", "Our DFT code, DD-RSH-CAM's screened stand-in single point with band energies (8 atoms, 4×4×4 k-mesh, bands at 4 k-points): 39 s on 16 vCPUs (AMD EPYC).", "Our DFT code, r²SCAN single point (8 atoms, 4×4×4 k-mesh): 8 s on 4 vCPUs (Intel Xeon 6975P-C).", "Our DFT code, HSE06 single point with band energies (8 atoms, 4×4×4 k-mesh, bands at 4 k-points): 51 s on 16 vCPUs (Intel Xeon).", "Our DFT code, r²SCAN single point with band energies (8 atoms, 5×5×5 k-mesh, bands at 4 k-points): 10 s on 4 vCPUs (Intel Xeon Platinum 8259CL).", "Our DFT code, r²SCAN DFPT Γ-point phonons, permittivity and Born charges with their ground state (8 atoms, 75 k-points, 7×7×7 k-mesh for the density and further k-points of its own for the field's response): 2.8 min on 4 vCPUs (Intel Xeon 6975P-C).", "pydefect, finite-size charge corrections, 29 runs: 2 to 4 s each on 4 vCPUs, summing to 79 s.", "Its runs, timed or not, include those on the perfect crystal, and the semilocal search for the defect's structures."]}}